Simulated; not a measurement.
{"formula": "Tm2Cu2O5", "space_group": "Pna2_1", "property": "relaxed structure and formation energy", "method": {"name": "r²SCAN", "program": "our DFT code", "known_error": "On compounds of trivalent lanthanides with 4f in the core in our tests, it missed measured volumes by 1.5% and five formation enthalpies by 0.1 eV per atom on average. Its competing phases and elements may have used any of our builds. Put on one zero, their energies agreed within 0.13 meV per atom in nine of ten, but about one magnetic run in fifty ended in another state."}, "notes": ["A learned potential took the relaxation's first steps, and DFT finished it. No distortion of lower symmetry was looked for, except any that an order of spins or orbitals brings, so the crystal may be unstable against one.", "The hull is built from a list of measured and predicted phases of these elements, in the same method. Most of those were relaxed by a learned potential and then loosely by DFT, which in a few left the potential's cell as it was.", "A label such as Tm1 counts that element's sites, in the structure's order.", "The formation energy is relative to hcp Tm (taken without spin, though weak 5d moments would lower that metal by about 25 meV per atom in r²SCAN with 4f frozen), fcc Cu and O₂ molecules.", "Our list of phases has no other structure of this formula, so none was compared.", "Tm is calculated as trivalent, with its 4f electrons held in the core, so their moment and levels are left out. Its PAW file is pslibrary's, regenerated with an added f projector that was set by agreement with VASP.", "Holding 4f in the core leaves false steps in formation energy from one lanthanide to the next. In our tests against measurement, and relative to La₂O₃, the sesquioxides in plain r²SCAN are bound too weakly by 0.4 eV for each Pr, 0.25 for Nd and 0.1 for Sm, and too strongly by up to 0.1 for Tb to Er and 0.2 for Tm. Gd's and Lu's, with 4f in the valence, are 0.15 and 0.2 too weak on that scale. The steps are smaller in alloys. The energy above the hull mostly cancels these steps. A frozen 4f shell overstates the lanthanides' contraction. In our r²SCAN tests against measured cells, insulators' volumes were typically 2% too large with Pr or Nd and 1 to 2% too small with Dy to Tm, against 0.5% too large with Y, La or Lu. Tm's empty 4f level may really lie below the conduction band, and narrow the gap.", "r²SCAN can choose the wrong magnetic order, or give one to a crystal that really has none."], "caution": "Some of these results are doubtful; see the notes after them.", "values": {"formation_energy_eV_per_atom": -2.544, "energy_above_hull_meV_per_atom": 29, "band_gap_eV": 1.46, "gap_is_direct": false, "least_direct_gap_eV": 1.48, "density_g_per_cm3": 8.03, "volume_Å3_per_atom": 12.52, "magnetic_order_without_4f_moments": "antiferromagnetic", "kind_of_order_is_decided_in_this_method": true, "net_moment_without_4f_moments_μB_per_formula_unit": 0.0, "dimensions_of_bonding": 3, "is_polar": true, "nearest_neighbours_Å": {"Cu–O": 1.92, "Tm–O": 2.18}, "neighbours": {"Tm1 and Tm2": "6 O at 2.18 to 2.26 Å [TmO₆ octahedron, angles 76 to 108°]", "Cu1 and Cu2": "5 O (4 at 1.92 to 1.99 and 1 at 2.79 to 2.81 Å)", "O1 and O5": "2 Cu at 1.92 to 1.99 Å (93° apart) and 2 Tm at 2.24 to 2.26 Å", "O2 and O4": "1 Cu at 1.97 Å and 3 Tm at 2.18 to 2.26 Å", "O3": "4 Cu (2 at 1.95, 1 at 2.79 and 1 at 2.81 Å, the nearest two 110° apart) and 2 Tm at 2.24 Å"}, "shortest_distances_of_other_pairs_Å": {"Cu–Cu": 2.83, "Tm–Cu": 3.1, "Tm–Tm": 3.42}, "lowest_mixture_of_other_formulas": [{"formula": "Tm2O3", "space_group": "Ia-3", "share_of_atoms": 0.556, "formation_energy_eV_per_atom": -4.015, "structure_is_from": "the Materials Project"}, {"formula": "CuO", "space_group": "C2/c", "share_of_atoms": 0.444, "formation_energy_eV_per_atom": -0.771, "structure_is_from": "the Materials Project"}], "energy_above_that_mixture_meV_per_atom": 29}, "measured": ["Measured at an unlisted temperature: a = 10.735 Å, b = 3.458 Å and c = 12.370 Å (Journal of Solid State Chemistry, 1995; COD 1006086). The relaxed volume is 1.8% smaller. In the measured cell, the relaxed fractional coordinates put every atom within 0.09 Å of its measured place.", "Measured: volume 12.75 Å³/atom (diffraction)."], "structure": {"cell": {"a": 10.696, "b": 3.421, "c": 12.318}, "sites": [["Tm", "4a", 0.0426, 0.2193, 0], ["Tm", "4a", 0.2077, 0.2189, 0.3289], ["Cu", "4a", 0.0111, 0.3431, 0.7172], ["Cu", "4a", 0.2383, 0.1523, 0.6123], ["O", "4a", 0.0714, 0.2798, 0.5661], ["O", "4a", 0.0765, 0.725, 0.3568], ["O", "4a", 0.1248, 0.3272, 0.1645], ["O", "4a", 0.1738, 0.7205, 0.9727], ["O", "4a", 0.1779, 0.2149, 0.7638]], "relaxed_in": "r²SCAN", "before_relaxation": {"source": "a measured one from the Crystallography Open Database", "space_group": "Pna2_1", "cell": {"a": 10.735, "b": 3.458, "c": 12.37}, "sites": [["Tm", "4a", 0.04, 0.225, 0], ["Tm", "4a", 0.208, 0.234, 0.3308], ["Cu", "4a", 0.0108, 0.35, 0.7168], ["Cu", "4a", 0.2402, 0.172, 0.6148], ["O", "4a", 0.072, 0.276, 0.5688], ["O", "4a", 0.076, 0.728, 0.3538], ["O", "4a", 0.127, 0.304, 0.1638], ["O", "4a", 0.173, 0.724, 0.9728], ["O", "4a", 0.177, 0.222, 0.7658]]}}, "notes_on_the_results": {"notes": ["Through its 6 O, each Tm shares edges with 2 Tm and 4 Cu, and corners with 5 Tm (Tm–O–Tm 115 to 161°) and 3 Cu. Through its 5 O, each Cu shares edges with 4 Tm and 2 Cu, and corners with 3 Tm and 4 Cu (Cu–O–Cu 90 to 160°).", "The relaxed crystal is itself among the listed phases, one from the Materials Project, and the Materials Project or the COD lists a sample in its space group.", "The band gap is indirect, from the zone-boundary point k = (0, 0, 0.5) to a point near k = (0.44, 0, 0). The least direct gap lies at a point near k = (0.33, 0, 0.5). Here k is in the reciprocal axes of the conventional cell.", "Without a U, the gap in r²SCAN of a compound with moments on an open d shell can be several times too narrow."]}, "run_times": {"relaxation_and_ground_state": ["The learned potential PET-OMat, first guess at the structure, which DFT may not use (36 atoms): 11 s on 4 vCPUs (AMD EPYC).", "Our DFT code, r²SCAN single point, 52 runs (spin-polarised): from 10 s (36 atoms, 24 k-points, light settings) to 69 s (36 atoms, 108 k-points) on 16 vCPUs (AMD EPYC), summing to 19 min.", "Our DFT code, r²SCAN single point (36 atoms, 24 k-points, light settings): 25 s on 4 vCPUs (AMD EPYC).", "Our DFT code, r²SCAN relaxation (36 atoms, 24 k-points, spin-polarised, 5 steps): 40 s on 16 vCPUs (AMD EPYC).", "Our DFT code, r²SCAN single point with band energies, 3 runs (36 atoms, 108 k-points, spin-polarised): from 1.7 min (bands at 26 k-points) to 2.5 min (bands at 85 k-points) on 16 vCPUs (AMD EPYC), summing to 6.4 min.", "Together these used 7.1 vCPU-hours."]}}